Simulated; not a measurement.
{"formula": "PtSe", "space_group": "P4_2/m", "property": "relaxed structure and formation energy", "method": {"name": "r²SCAN", "program": "our DFT code", "known_error": "On compounds other than oxides and halides in our tests, it missed measured formation enthalpies by 0.06 eV per atom and volumes by 1.6% on average. Its competing phases and elements may have used any of our builds. Put on one zero, their energies agreed within 0.13 meV per atom in nine of ten, but about one magnetic run in fifty ended in another state."}, "notes": ["A learned potential took the relaxation's first steps, and DFT finished it. No distortion of lower symmetry was looked for, except any that an order of spins or orbitals brings, so the crystal may be unstable against one.", "The values with spin–orbit coupling rest on a further run, with no atom moved. All the others leave it out. In our tests on six compounds, our DFT code and VASP differed by 0.01 eV per atom on average in the coupling's effect on the formation energy.", "The hull is built from a list of measured and predicted phases of these elements, in the same method. Most of those were relaxed by a learned potential and then loosely by DFT, which in a few left the potential's cell as it was.", "In our tests the cohesive energies of 22 transition metals missed by 0.4 eV per atom on average, and a compound carries its elements' errors in proportion.", "A label such as Pt1 counts that element's sites, in the structure's order.", "The formation energy is relative to fcc Pt and trigonal Se."], "caution": "Some of these results are doubtful; see the notes after them.", "structure": {"cell": {"a": 6.761, "c": 6.948}, "sites": [["Pt", "2c", 0, 0.5, 0], ["Pt", "2e", 0, 0, 0.25], ["Pt", "4j", 0.4707, 0.2573, 0], ["Se", "8k", 0.194, 0.3072, 0.2274]], "relaxed_in": "r²SCAN", "before_relaxation": {"source": "a calculated one from the Open Quantum Materials Database", "space_group": "P4_2/m", "cell": {"a": 6.784, "c": 6.995}, "sites": [["Pt", "2c", 0, 0.5, 0], ["Pt", "2e", 0, 0, 0.25], ["Pt", "4j", 0.4726, 0.2584, 0], ["Se", "8k", 0.1948, 0.3066, 0.2268]]}}, "values": {"formation_energy_eV_per_atom": -0.379, "energy_above_hull_meV_per_atom": 17, "cohesive_energy_eV_per_atom": 4.48, "band_gap_eV": 0.31, "gap_is_direct": false, "least_direct_gap_eV": 0.42, "density_g_per_cm3": 11.46, "volume_Å3_per_atom": 19.85, "magnetic_order": "none", "formation_energy_with_spin_orbit_eV_per_atom": -0.341, "band_gap_with_spin_orbit_eV": 0.28, "least_direct_gap_with_spin_orbit_eV": 0.28, "dimensions_of_bonding": 3, "is_polar": false, "nearest_neighbours_Å": {"Pt–Se": 2.43}, "neighbours": {"Pt1": "4 Se at 2.43 Å [PtSe₄ square, angles 81 to 99°]", "Pt2": "4 Se at 2.46 Å [PtSe₄ square]", "Pt3": "4 Se (2 at 2.45 and 2 at 2.47 Å) [PtSe₄ square, angles 79 to 101°]", "Se": "4 Pt at 2.43 to 2.47 Å"}, "shortest_distances_of_other_pairs_Å": {"Pt–Pt": 3.31}, "lowest_mixture_of_other_formulas": [{"formula": "Pt5Se4", "space_group": "P2_1/c", "share_of_atoms": 0.75, "formation_energy_eV_per_atom": -0.375, "structure_is_from": "the Materials Project"}, {"formula": "PtSe2", "space_group": "P-3m1", "share_of_atoms": 0.25, "formation_energy_eV_per_atom": -0.458, "structure_is_from": "the Materials Project"}], "energy_above_that_mixture_meV_per_atom": 17}, "notes_on_the_results": {"notes": ["With a gap as narrow as this crystal's, r²SCAN can put the wrong valley lowest, as it does in Ge.", "Through its 4 Se, Pt1 shares edges with 2 Pt, and corners with 8 Pt (Pt–Se–Pt 102 to 106°). Through its 4 Se, Pt2 shares corners with 12 Pt (Pt–Se–Pt 102 to 124°). Through its 4 Se, Pt3 shares an edge with 1 Pt, and corners with 10 Pt (Pt–Se–Pt 106 to 124°).", "Another structure of this formula, one built by analogy with a form of PtS, in space group P4_2/mmc, lies 1 meV per atom above the crystal, which counts as a tie, and its volume is about 9% larger.", "The relaxed crystal is itself among the listed phases, one built by analogy with a form of PdSe.", "No moments survive from a start with parallel spins.", "The band gap is indirect, from Z to Γ. The least direct gap lies at Γ.", "Spin–orbit coupling changes the gap by at most a third, and on average narrows the direct gaps by under a third of the least one, so the bands are taken not to be inverted by it. Its band edges weren't searched for again with spin–orbit coupling, so its gap with that may be too wide.", "In r²SCAN, a gap as narrow as this crystal's is often half the real one, or less."]}, "run_times": {"relaxation_and_ground_state": ["The learned potential PET-MAD, first guess at the structure, which DFT may not use (16 atoms): 14 s on 4 vCPUs (AMD EPYC).", "Our DFT code, r²SCAN single point, 5 runs (16 atoms): from 10 s (36 k-points, light settings) to 25 s (36 k-points, spin-polarised) on 4 vCPUs (AMD EPYC), summing to 84 s.", "Our DFT code, r²SCAN relaxation (16 atoms, 54 k-points, 5 steps): 14 s on 16 vCPUs (AMD EPYC).", "Our DFT code, r²SCAN single point with band energies (16 atoms, 96 k-points, bands at 74 k-points): 14 s on 16 vCPUs (AMD EPYC).", "Our DFT code, r²SCAN single point with band energies (16 atoms, 96 k-points, bands at 12 k-points): 24 s on 4 vCPUs (AMD EPYC).", "Our DFT code, r²SCAN+SOC single point with band energies (16 atoms, 36 k-points, bands at 11 k-points): 26 s on 16 vCPUs (AMD EPYC).", "Together these used 23 vCPU-minutes."]}}